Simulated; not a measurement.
{"formula": "La2Ti2O7", "space_group": "P2_1", "property": "point defect", "of": {"defect": "Fe on Ti's site", "site": ["Ti", "2a", 0.0318, 0.5845, 0.6193]}, "method": {"name": "r²SCAN supercell at one k-point, searched from several starting structures in PBEsol, corrected for its size, and set against HSE06's band edges", "program": "VASP 6.6.1, with our DFT code for the band edges and the permittivity, and pydefect 0.10.1 for the correction", "known_error": "Twenty-nine levels of Ti to Cu, nearly all in tetrahedral semiconductors, were 0.2 eV from measured ones on average, but both in gaps of over 3.5 eV were 0.8 too high; formation energies were 0.5 eV off for Schottky and Frenkel pairs, nearly all in halides, and a like calculation of neutral oxygen vacancies was 0.8 eV off."}, "notes": ["Only the nearest neighbours are listed, so longer bonds may be left out. An element's sites are numbered in the order in which the structure lists them.", "The remaining notes are on the crystal's structure and ground state.", "In a wide-gap oxide of Ti, V, Nb, Ta, Mo or W, the gap in r²SCAN is typically 0 to 15% below the measured edge of absorption, by our tests."], "caution": "Some of these results are doubtful; see the notes after them.", "structure": {"cell": {"a": 7.784, "b": 5.564, "c": 13.078, "beta": 98.57}, "sites": [["La", "2a", 0.1474, 0, 0.0819], ["La", "2a", 0.2267, 0.5906, 0.4026], ["La", "2a", 0.2792, 0.0963, 0.6148], ["La", "2a", 0.3505, 0.5429, 0.8894], ["Ti", "2a", 0.0318, 0.5845, 0.6193], ["Ti", "2a", 0.0775, 0.0533, 0.8225], ["Ti", "2a", 0.4168, 0.5491, 0.1741], ["Ti", "2a", 0.4726, 0.0858, 0.379], ["O", "2a", 0.0334, 0.3308, 0.5178], ["O", "2a", 0.0297, 0.8959, 0.686], ["O", "2a", 0.0864, 0.7929, 0.9076], ["O", "2a", 0.1033, 0.3861, 0.7266], ["O", "2a", 0.1216, 0.2734, 0.9303], ["O", "2a", 0.1741, 0.6319, 0.1952], ["O", "2a", 0.2233, 0.0508, 0.3924], ["O", "2a", 0.2733, 0.6612, 0.5932], ["O", "2a", 0.3274, 0.0217, 0.8084], ["O", "2a", 0.3834, 0.2782, 0.1028], ["O", "2a", 0.4033, 0.7633, 0.0611], ["O", "2a", 0.4381, 0.4001, 0.3154], ["O", "2a", 0.476, 0.3302, 0.5197], ["O", "2a", 0.4897, 0.8919, 0.2704]], "relaxed_in": "r²SCAN", "starting_structure": "a measured one from the Crystallography Open Database"}, "values": {"stable_charges": null, "transition_levels": null, "formation_energy_with_fermi_level_at_valence_band_top_eV": null, "formation_energy_with_fermi_level_in_mid_gap_eV": null}, "ground_state": {"method": "r²SCAN", "program": "our DFT code", "energy_above_hull_meV_per_atom": 0, "magnetic_order": "none"}, "notes_on_the_results": {"notes": ["Charges from +2 to −4 were calculated, in a supercell of 88 atoms whose images lie 9.6 Å apart. There, at one mean-value k-point, away from Γ, VASP relaxed 252 defect structures with PBEsol, and then, with r²SCAN, the best at each charge that the defect held. A relaxation stops, often at its first step in the second functional, once it is predicted to gain under 4 meV more in the first or 8 meV in the second, and that gain is counted. One that runs out of steps may have up to 50 meV left. The size correction (after Kumagai and Oba) uses a static permittivity of 39 to 93 by axis. Each of three sites of Ti had its own search through the charges. The numbers here are for the site Ti1, on which the defect costs least in PBEsol at a charge of −2. Of the four sites that Ti has, only three were calculated.", "The band edges are HSE06's, by our DFT code, 4.5 eV apart. Aligned by the mean electrostatic potential, HSE06's valence-band top lies 0.69 eV below r²SCAN's, and its conduction-band bottom 0.50 eV above r²SCAN's, whose gap is 3.30 eV with the supercell's settings. Unless it is said below, a deep level stays put while those edges move, so its depth changes by that edge's shift.", "The defect's levels aren't settled, since at a charge of −4 a run didn't finish or didn't settle.", "The study goes on without counting those runs of the defect, so none of the numbers below is settled. That leaves no calculated state at a charge of −4, though one there may be stable. It may lie far lower, so any formation energy below may be far too high, and any charge beyond those that were calculated is a guess. As the Fermi level rises through the gap, the defect's charge goes from +1 to 0, then −1, then −2. (+1/0) lies 1.72 eV above the valence-band top and 2.76 eV below the conduction-band bottom. (0/−1) lies 1.85 eV above the valence-band top and 2.63 eV below the conduction-band bottom. (−1/−2) lies 3.53 eV above the valence-band top and 0.95 eV below the conduction-band bottom.", "At a charge of −2, with four unpaired electrons and 90% of the atoms' spin on one Fe, it has 6 O at 1.97 to 2.27 Å, where Ti had 6 O at 1.81 to 2.25 Å. At a charge of −1, with five unpaired electrons and 83% of the atoms' spin on one Fe, it has 6 O at 1.90 to 2.29 Å, where Ti had 6 O at 1.81 to 2.25 Å. At a charge of 0, with four unpaired electrons and 85% of the atoms' spin on one Fe, it has 6 O at 1.78 to 2.11 Å, where Ti had 6 O at 1.81 to 2.25 Å. At a charge of +1, with three unpaired electrons and 84% of the atoms' spin on one Fe, it has 6 O at 1.74 to 2.05 Å, where Ti had 5 O at 1.81 to 2.01 Å.", "Formation energy, not settled: 0.37 eV with the Fermi level in mid-gap (−0.97 eV at the valence-band top and −2.83 eV at the conduction-band bottom), under the conditions of growth that favour the defect most, with chemical potentials, counted from the elements at 0 K, of −2.57 eV for Fe and −8.09 eV for Ti, in equilibrium with O₂ gas at 1000 K and 1 bar and solid LaFeO₃ from the Materials Project. Where the energy is below zero, the defect would form until it had moved the Fermi level.", "At a charge of 0 the defect can capture an electron from the conduction-band bottom, which frees 2.63 eV. Its luminescence isn't settled, since its levels aren't, so these numbers are only for information. The atoms then move, by 3.1 amu^½ Å in mass-weighted distance, and give 1.31 eV to phonons, so the emission peaks at 1.33 eV. Of that relaxation, 0.32 eV is the correction for the cell's size, mostly for the ions' polarisation beyond it. The motion and its forces are only those within the cell. By the forces that set off that motion, the phonons' mean energy is 69 meV, and so the Huang–Rhys factor is 19. That makes the band 0.71 eV wide at half its height in the cold, and 0.76 eV at 300 K. The two states' parabolas cross 0.34 eV up, which is the classical barrier to capture without light. Any error in HSE06's gap passes into these energies.", "At a charge of +2, −3 and −4 at least one starting structure didn't settle, or rearranged the whole cell, and is left out. Where Fe has a partly filled d or f shell, its levels are less sure, since r²SCAN misplaces such a shell.", "The levels on the other sites are only for information, and are from r²SCAN's energies, counted from HSE06's valence-band top. On Ti4 it costs 0.02 eV more in mid-gap, and has (+1/0) at 1.73 eV; (0/−1) at 1.87 eV; (−1/−2) at 3.55 eV. On Ti3 it costs 0.24 eV more in mid-gap, and has (+4/+1) at 0.52 eV; (+1/0) at 1.83 eV; (0/−1) at 2.05 eV; (−1/−2) at 3.79 eV, though that isn't settled. On Ti3 the levels aren't settled, since at a charge of +4 and −4 a run didn't finish or didn't settle. So a lower state on another site may have been missed.", "These further numbers aren't settled. A state at a charge of −3 isn't counted, since some of the charge is in a band. If it is counted, then by r²SCAN's own states, at +2, +1, 0, −1, −2 and −3, (−2/−3) lies 0.00 eV below the conduction-band bottom. A carrier in a wide orbital is counted from its band edge there, and moves with it from r²SCAN to HSE06. The energy of so spread an electron depends on the cell. At its one k-point, the perfect crystal's lowest empty level lies 0.14 eV above the conduction-band bottom."]}, "run_times": {"this_property": ["Our DFT code, r²SCAN single point (44 atoms, 18 k-points): 28 s on 4 vCPUs (Intel Xeon 6975P-C).", "Our DFT code, HSE06 single point with band energies (44 atoms, 12 k-points, bands at 7 k-points): 14 min on 16 vCPUs (AMD EPYC).", "Our DFT code, r²SCAN single point with band energies (44 atoms, 36 k-points, bands at 4 k-points): 53 s on 4 vCPUs (AMD EPYC 9R45).", "Our DFT code, r²SCAN DFPT Γ-point phonons, permittivity and Born charges with their ground state (44 atoms, 18 k-points, further k-points of its own for the field's response): 3.8 min on 16 vCPUs (AMD EPYC).", "Our DFT code, r²SCAN DFPT Γ-point phonons with their ground state (44 atoms, 72 k-points): 27 min on 16 vCPUs (AMD EPYC).", "pydefect, finite-size charge corrections, 199 runs: 1 to 4 s each on 4 vCPUs, summing to 7.8 min.", "Its runs, timed or not, include those on the perfect crystal, and any on an element, but not those behind its hull of competing phases."]}}